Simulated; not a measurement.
{"formula": "V4PtGa", "space_group": "Cmc2_1", "property": "optical response and colour of a metal", "method": {"name": "r²SCAN", "program": "dft", "known_error": "In our tests on 21 metals, its reflectance near 633 nm missed the measured one by 4 percentage points in the median, but by 19 to 28 in copper, TiN and AuAl₂, and in an earlier test by 38 in VN."}, "notes": ["The spectrum is that of independent particles, without local fields or spin–orbit coupling. The free electrons' damping isn't calculated, but taken as 0.1 eV. The transitions between bands are smeared by 0.1 eV, and their lifetimes, which would smooth peaks and dips, are left out.", "A reflectance is a flat surface's at normal incidence, and the colour is that of its mirror reflection in daylight. They and ε are means over polarisations. The film is free-standing and has that mean ε, and the sunlight is AM1.5G. The sphere is far smaller than the wavelength, and a value for a range is a mean over photon energy.", "The lowest plasmon is taken as the first energy at which ε₁ rises through zero with an ε₂ under 2, or under 5 if that zero is sharp. The strongest peak of energy loss can lie far higher. Over 8 eV ε₁ often grazes zero, so the plasmon can be many eV wide, and another zero could have counted. Its energy hasn't been tested against measurement."], "structure": {"cell": {"a": 3.107, "b": 12.704, "c": 8.34}, "sites": [["V", "4a", 0, 0.007, 0], ["V", "4a", 0, 0.1678, 0.2278], ["V", "4a", 0, 0.3345, 0.491], ["V", "4a", 0, 0.4886, 0.7406], ["Pt", "4a", 0, 0.1604, 0.7392], ["Ga", "4a", 0, 0.3371, 0.9825]], "relaxed_in": "r²SCAN", "starting_structure": "a calculated one from the Alexandria database"}, "values": {"unscreened_plasma_energy_of_free_electrons_eV": 2.4, "least_unscreened_plasma_energy_over_polarisations_eV": 1.5, "polarisation_of_plasmon_and_onset": "along a", "lowest_plasmon_eV": 15.97, "interband_onset_eV": null, "reflectance_percent": {"450 nm": 57, "550 nm": 58, "633 nm": 60, "650 nm": 60}, "permittivity_at_633_nm": {"ε1": 2.6, "ε2": 32}, "interband_ε2": {"0.5 eV": 99, "0.75 eV": 67, "1 eV": 59, "1.25 eV": 42, "1.5 eV": 34, "2 eV": 31, "3 eV": 24, "5 eV": 9.8}, "colour_CIELAB": {"L*": 81, "a*": 2, "b*": 1, "C*": 2}, "sunlight_absorbed_by_an_opaque_piece_percent": 39, "daylight_through_a_10_nm_film_percent": 15, "width_of_hyperbolic_range_eV": 0.0, "absorption_of_a_small_sphere_in_water_um2_per_um3": {"400 to 700 nm": 9.6, "700 to 1350 nm": 3.5}, "mean_interband_ε2_from_800_to_2500_nm": 57}, "ground_state": {"method": "r²SCAN", "program": "dft", "energy_above_hull_meV_per_atom": 99, "magnetic_order": "none"}, "notes_on_the_results": {"notes": ["The free electrons' plasma energy is 2.40 eV (3.4 along a, 1.5 along b and 1.8 along c). The plasmon is given for light polarised along a, where the crystal conducts best. That polarisation's ε₁ first rises through zero at 0.42 eV, but with an ε₂ of 110 that is too damped to count as a plasmon. The lowest zero that is sharp, or has little loss, is the plasmon at 15.97 eV.", "For light polarised along a, the ε₂ of the transitions between bands is already over 1 at 0.3 eV, the lowest energy that is looked at, so no onset is given. A clear window, in which it stays under 1 just above the plasmon, is looked for only where the plasmon lies under 5 eV.", "At 633 nm, by axis, ε is −1.8 + 32i along a, 6.4 + 31i along b and 3.2 + 32i along c. Depending on the polarisation, it reflects 62% along a, 58% along b and 60% along c, a contrast of 4 points.", "The absorption of a small sphere of it in water has no strong, clear peak between 0.5 and 5 eV, but rises to 53 μm² per μm³ by 5 eV. The sphere's plasmon needs ε₁ near −3.5 and a small ε₂.", "From 1.79 eV to 3.14 eV, ε₁ is negative for one polarisation and positive for another, and that is the widest of several such stretches. But to count as hyperbolic it has to be larger in size than ε₂ in both, and no such range is 0.05 eV wide. Within that stretch it comes nearest at 2.20 eV, where ε is −3.2 + 28i along a, 4.8 + 27i along b and 1.8 + 27i along c."]}, "run_times": {"this_property": ["r²SCAN single point with independent-particle optics (12 atoms, 432 k-points, 216-point k-mesh for the optics, 188 bands, k·p interpolation between the k-points): 8.0 min on 4 vCPUs (Intel Xeon)."]}}